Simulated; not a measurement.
{"formula": "Tl2ZrI5Cl", "space_group": "I4mm", "property": "orbital make-up of the electronic states", "method": {"name": "r²SCAN+rVV10, with Löwdin's projections of the states", "program": "our DFT code", "known_error": "In our tests on 61 crystals, our DFT code and VASP agreed within 0.05 eV on a centre and 1 point on a share nine times in ten, but another choice of orbitals often changes a share by 10 to 60% of itself, and typically moves a centre by 0.1 eV, or by 0.3 for an early metal's d and 0.7 for a metal's p."}, "notes": ["Our DFT code projects the states on free atoms' orbitals, made orthogonal by Löwdin's method, and our own script averages over energy, so counts and shares are approximate.", "A shell's centre is the mean energy of the middle 80% of its filled states, over all its element's atoms, and its marks are the means around their 10% and 90% points. Its count includes its share of the bonds, so a formally empty shell has one too.", "Energies are from the valence-band top, and states are counted down to −17 eV. A shell may have gaps between its marks, so its centre is a mean and needn't be a level. Weight in a distant band can pull a mark far out, and the centre too.", "The shares of the highest filled and the lowest empty state are means over any states that are degenerate with them. Those within 0.3 eV can differ, since a flatter band nearby can outweigh that state.", "The rest of the states lies in shells that aren't named, such as most elements' outer s, or in no orbital, as between the atoms. Most metals' empty p shells aren't projected on, so their neighbours' counts and shares take in part of that weight.", "These states are calculated without spin–orbit coupling, which would split I 5p and Tl 6p.", "The remaining notes are on the crystal's structure and ground state.", "The gap of a halide in r²SCAN+rVV10 is typically 25 to 35% too narrow, by our tests.", "With spin–orbit coupling a gap in r²SCAN+rVV10 is usually too narrow, so it needn't be nearer the real one than the gap without."], "caution": "The crystal's structure or ground state is in some doubt; see the notes after the results.", "values": {"filled_shells": {"Tl 6s": {"electrons_per_atom": 2.0, "centre_eV": -4.7, "lower_mark_eV": -5.2, "upper_mark_eV": -2.0}, "Tl 6p": {"electrons_per_atom": 0.8, "centre_eV": null, "lower_mark_eV": null, "upper_mark_eV": -1.1}, "Zr 4d": {"electrons_per_atom": 2.6, "centre_eV": null, "lower_mark_eV": null, "upper_mark_eV": -1.6}, "I 5p": {"electrons_per_atom": 5.3, "centre_eV": -1.83, "lower_mark_eV": -3.4, "upper_mark_eV": -0.6}, "Cl 3p": {"electrons_per_atom": 5.4, "centre_eV": -3.16, "lower_mark_eV": -4.1, "upper_mark_eV": -1.6}}, "shares_within_0.3_eV_of_the_valence_band_top_percent": {"I 5p": 96, "Tl 6p": 1, "Cl 3p": 1, "Zr 4d": 1, "the rest": 1}, "shares_within_0.3_eV_of_the_conduction_band_bottom_percent": {"Zr 4d": 79, "I 5p": 10, "Tl 6p": 8, "the rest": 3}, "shares_of_the_highest_filled_state_percent": {"I 5p": 99, "Cl 3p": 1, "the rest": 1}, "shares_of_the_lowest_empty_state_percent": {"Zr 4d": 84, "Tl 6p": 9, "I 5p": 4, "the rest": 3}}, "structure": {"cell": {"a": 8.097, "c": 10.501}, "sites": [["Tl", "4b", 0, 0.5, 0], ["Zr", "2a", 0, 0, 0.2276], ["I", "2a", 0, 0, 0.9588], ["I", "8c", 0.2502, 0.2502, 0.216], ["Cl", "2a", 0, 0, 0.4576]], "relaxed_in": "r²SCAN+rVV10", "starting_structure": "a calculated one from the Alexandria database"}, "ground_state": {"method": "r²SCAN+rVV10", "program": "our DFT code", "energy_above_hull_meV_per_atom": 50, "magnetic_order": "none"}, "notes_on_the_results": {"notes": ["Part of Tl 6p lies far down, among the s bands, which pull its lower mark down to −12.2 eV, and can pull its centre too, which comes out at −3.80 eV, so neither is given as a value.", "Part of Zr 4d lies far down, among the s bands, which pull its lower mark down to −8.8 eV, and can pull its centre too, which comes out at −3.09 eV, so neither is given as a value.", "The remaining notes are on the crystal's structure and ground state.", "The crystal's relaxation moved far from the starting structure.", "The crystal's strongest bonds, judged by their lengths, formed layers before its relaxation, and now form a three-dimensional network."]}, "run_times": {"this_property": ["Our DFT code, r²SCAN+rVV10 single point with density of states (9 atoms, 5×5×5 k-mesh, 10×10×10 k-mesh for the density of states): 71 s on 16 vCPUs (Intel Xeon)."]}}